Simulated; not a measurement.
{"title": "AlCl₃(g) → AlCl₂* + Cl*, at an adatom and the nearest rest atom (bare Al and bare N) on AlN(000-1)-2×2 with Al adatoms", "sort": "dissociative adsorption", "process": "epitaxy on AlN from the vapour, or its doping, pretreatment or contamination", "equation": "AlCl₃(g) → AlCl₂* + Cl*", "surface": "AlN(000-1)-2×2 with Al adatoms: the face that ends in N, with one adatom over a hollow and one rest atom in each 2×2 unit. It is clean. The site is an adatom and the nearest rest atom (Al and N), which are bare. In the equation, * marks a group on the surface.", "molecules": ["aluminium trichloride"], "series": [{"series": "dissociative adsorption, as the reaction changes (crystal: AlN; face: (000-1)-2×2 with metal adatoms; cover of the other sites: none; at an adatom and the nearest rest atom (bare Al and bare N))", "what_changes": "the reaction", "here": "AlCl₃(g) → AlCl₂* + Cl*"}, {"series": "dissociative adsorption, as the crystal changes (reaction: AlCl₃(g) → AlCl₂* + Cl*; face: (000-1)-2×2 with metal adatoms; cover of the other sites: none; site: an adatom and the nearest rest atom)", "what_changes": "the crystal", "here": "AlN, at an adatom and the nearest rest atom (bare Al and bare N)"}, {"series": "dissociative adsorption, as the face changes (reaction: AlCl₃(g) → AlCl₂* + Cl*; crystal: AlN; cover of the other sites: none)", "what_changes": "the face", "here": "(000-1)-2×2 with metal adatoms, at an adatom and the nearest rest atom (bare Al and bare N)"}], "method": {"slab": "The slab has 8 atomic layers, and was built at the bulk's r²SCAN+rVV10 lattice constants. Its lowest two layers are held, as is the underside's ending of H on three dangling bonds in four and NH₃ on the fourth. The top's reconstruction and cover were chosen, and weren't tested against others. For this record DFT relaxed all but the 45 held atoms of the slab's 120 (Al₅₁N₅₁H₁₈), in a periodic cell of 10.75 by 10.75 Å at 120° (1.00 nm²) that is 27.5 Å high. Any DFT that went into making the slab beforehand, as for its lattice constants, was done in our DFT code, another plane-wave PAW code.", "dft": "Plane-wave PAW DFT in VASP 6.6.1, with a cutoff of 500 eV, a 2×2 mesh of k-points shifted from Γ by 0.5 and 0.5 of a step, Gaussian smearing of 0.02 eV and a dipole correction. Each gas is one molecule in a box, at the same cutoff. The PAW datasets are VASP's Al, Cl_h, H_GW and N_GW_new, whose projectors are applied in real space on slabs. Structures were converged on r²SCAN+rVV10's own forces, to 0.03 eV/Å unless a doubt says otherwise, by our optimiser, in which a learned potential only chooses the next point. Each energy is then a single point from a fresh start, with its total moment held at a whole number. Where a closed shell on a slab had orbitals that polarise easily, or a narrow gap, a start with opposed moments was tried too, and a triplet if that won, if the gap was narrow or, in r²SCAN+rVV10, if one atom had filled and empty levels close together. A molecule with a small gap was tried at other total moments. Other methods began from r²SCAN+rVV10's moments, and on a slab kept an open shell's total. The lowest state is given, and that search can miss a lower one. The values in HSE06-D3(BJ), rev-vdW-DF2 and RPBE are such single points on r²SCAN+rVV10's structures, and not those methods' own minima or saddles. RPBE has no dispersion term, so can put a state that dispersion binds, as it does a large adsorbed molecule, far too high. Short launches in RPBE start each run, seed its spins, and print the charges of r²SCAN+rVV10's orbitals, which they then hold still. Their energies and forces, of which VASP can warn, aren't used.", "search": "Paths were searched with the potential PET-MAD (PET-MAD-S 1.6, learned from r²SCAN without spin), with D3(BJ) added. From 2 choices of reacting atoms it relaxed 95 poses with the bonds half made, tried to climb from 10 of them to saddles, and drove the bonds from 10 other starts, and found 10 paths, repeats included. The choices were of these sorts: AlCl₂ goes to the Al adatom and Cl to the N rest atom; AlCl₂ goes to the N rest atom and Cl to the Al adatom. One of the lowest paths was then tried in DFT. Each saddle has a negative curvature in DFT, and was followed down on both sides. A lower path, or another reaction altogether, may exist. Any barrier between the gas and the path's start wasn't searched for in DFT.", "zero_point_terms": "They are harmonic, from the vibrations of 12 atoms at and around the reacting bonds, with all the others held. Each is for r²SCAN+rVV10's own states, and needn't suit a method whose value is between others. DFT's are from central differences of 0.03 Å, which soften the turning of an X–H, so that a free H₂'s or HF's reads up to about 200i cm⁻¹. "}, "known_errors": ["This sort of step missed our check against measurements. Against 3 measured activation energies of hydrides' and HCl's sticking on Si(001) and Ge(001), with zero-point terms added and the lowest of our mechanisms for each, r²SCAN+rVV10 was off by 0.33 eV on average (98% of their mean size), and too low in each. On the same structures the error was 0.26 eV (77%) in HSE06-D3(BJ), 0.21 eV (62%) in rev-vdW-DF2, 0.19 eV (57%) in RPBE. An apparent activation energy of sticking is only a rough measure of the saddle's energy from the gas. These checks, and any counts of repeated searches, are from calculations in our DFT code, another code. On our DFT code's structures for 81 cases, VASP's barriers and energies differed from that code's by a mean 0.016 eV in r²SCAN+rVV10 (1.4% of their mean size), by 0.009 eV or less in HSE06-D3(BJ) and RPBE (under 1%), and by 0.031 eV in rev-vdW-DF2 (3%). In the 38 quickest of 64 cases that were repeated whole, r²SCAN+rVV10's values differed by a median 0.013 eV (1%). But three of those searches ended with another path or site, and had values up to fourfold, or 1.5 eV, apart.", "In 94 random steps of this kind, a second search with two to four times the tries found a path more than 0.1 eV lower, or one with no barrier, in 6, where barriers averaged 1.0 eV. Six slower ones hadn't ended, and neither search can find a mechanism that wasn't among its routes.", "In our DFT code, a finer k-mesh moved barriers and reaction energies by under 0.01 eV on average (under 1%), and by 0.17 eV at most.", "Energies are electronic ones, extrapolated to no smearing, with no zero-point, thermal or entropy terms and no spin–orbit coupling. They hold for this slab and coverage, and the slab's size wasn't varied for this case."], "reacting_bonds": {"site_and_mechanism": "AlCl₂ goes to the N rest atom and Cl to the Al adatom", "bonds_to_form": ["Al121–N4", "Cl122–Al119"], "bonds_to_break": ["Al121–Cl122"]}, "outcome": "One saddle was found on the path.", "values": [{"quantity": "barrier", "definition": "The energy of the saddle less that of the path's start.", "eV": {"r²SCAN+rVV10": 0.57, "HSE06-D3(BJ)": 0.55, "rev-vdW-DF2": 0.52, "RPBE": 0.39}, "agreement": "The slab's 3 methods with dispersion span 0.05 eV, or 9% of r²SCAN+rVV10's value.", "zero_point_term_to_add_eV": {"r²SCAN+rVV10": -0.02}}, {"quantity": "saddle's energy from the gas", "definition": "The energy of the saddle less that of the reactants apart. It's negative where the saddle lies below the gas's level.", "eV": {"r²SCAN+rVV10": -4.8, "HSE06-D3(BJ)": -5.2, "rev-vdW-DF2": -4.51, "RPBE": -3.58}, "agreement": "The slab's 3 methods with dispersion agree on the sign, and span 0.69 eV, or 14% of r²SCAN+rVV10's value. RPBE, without dispersion, has the same sign as r²SCAN+rVV10.", "zero_point_term_to_add_eV": {"r²SCAN+rVV10": 0.01}}, {"quantity": "reverse barrier", "definition": "The energy of the saddle less that of the path's end.", "eV": {"r²SCAN+rVV10": 1.3, "HSE06-D3(BJ)": 1.36, "rev-vdW-DF2": 1.19, "RPBE": 1.31}, "agreement": "The slab's 3 methods with dispersion span 0.17 eV, or 13% of r²SCAN+rVV10's value.", "zero_point_term_to_add_eV": {"r²SCAN+rVV10": -0.02}}, {"quantity": "adsorption energy", "definition": "The energy of the path's start less that of the reactants apart. It's negative where the gas binds, before it reacts. Only places near the reacting sites were searched.", "eV": {"r²SCAN+rVV10": -5.37, "HSE06-D3(BJ)": -5.75, "rev-vdW-DF2": -5.04, "RPBE": -3.97}, "agreement": "The slab's 3 methods with dispersion agree on the sign, and span 0.71 eV, or 13% of r²SCAN+rVV10's value. RPBE, without dispersion, has the same sign as r²SCAN+rVV10.", "zero_point_term_to_add_eV": {"r²SCAN+rVV10": 0.03}}, {"quantity": "reaction energy", "definition": "The energy of the path's end less that of the reactants apart. It's negative where the step releases energy. The product is the minimum in which this path ends, and may not be the lowest.", "eV": {"r²SCAN+rVV10": -6.1, "HSE06-D3(BJ)": -6.56, "rev-vdW-DF2": -5.71, "RPBE": -4.89}, "agreement": "The slab's 3 methods with dispersion agree on the sign, and span 0.85 eV, or 14% of r²SCAN+rVV10's value. RPBE, without dispersion, has the same sign as r²SCAN+rVV10.", "zero_point_term_to_add_eV": {"r²SCAN+rVV10": 0.03}}], "rate_constants": {"about": "log₁₀ of rates in s⁻¹ over one saddle at one site, by harmonic transition-state theory. Each takes its method's energies, and r²SCAN+rVV10's quantum vibrations of the atoms that the zero-point terms cover, with those under 50 cm⁻¹ raised to that. The spread is that of the methods with dispersion. It isn't the whole error, since tunnelling, other paths, anharmonic motion and the other atoms' entropy are left out. None is given where a barrier is too low for the theory, or from a molecule that the method binds by under 3kT. They haven't been checked against measurements, and aren't rates of growth or etching.", "tables": [{"of": "From the path's start over the saddle. The molecule can desorb instead, so this doesn't rank gases by how readily they react.", "rates": [{"celsius": 1100, "log10_per_second": {"r²SCAN+rVV10": 11.3, "HSE06-D3(BJ)": 11.4, "rev-vdW-DF2": 11.4, "RPBE": 11.9}, "spread_in_decades": 0.1}, {"celsius": 1350, "log10_per_second": {"r²SCAN+rVV10": 11.6, "HSE06-D3(BJ)": 11.7, "rev-vdW-DF2": 11.7, "RPBE": 12.2}, "spread_in_decades": 0.1}, {"celsius": 1600, "log10_per_second": {"r²SCAN+rVV10": 11.8, "HSE06-D3(BJ)": 11.9, "rev-vdW-DF2": 12.0, "RPBE": 12.3}, "spread_in_decades": 0.2}]}, {"of": "Backwards from the path's end over the saddle.", "rates": [{"celsius": 1100, "log10_per_second": {"r²SCAN+rVV10": 8.4, "HSE06-D3(BJ)": 8.1, "rev-vdW-DF2": 8.8, "RPBE": 8.4}, "spread_in_decades": 0.7}, {"celsius": 1350, "log10_per_second": {"r²SCAN+rVV10": 9.1, "HSE06-D3(BJ)": 8.9, "rev-vdW-DF2": 9.4, "RPBE": 9.1}, "spread_in_decades": 0.5}, {"celsius": 1600, "log10_per_second": {"r²SCAN+rVV10": 9.6, "HSE06-D3(BJ)": 9.5, "rev-vdW-DF2": 9.9, "RPBE": 9.6}, "spread_in_decades": 0.4}]}]}, "notes": ["HSE06-D3(BJ)'s exact exchange is on VASP's coarser grid (PRECFOCK = Fast). "], "states": {"about": "All of these are r²SCAN+rVV10's, unless a key names another method. An atom's number is its place in the cell, and a bonded neighbour is any atom within about 1.3 times the sum of the covalent radii, which at a saddle can be a mere contact. Energies count from the surface before the step, with any arriving gas far away. An imaginary wavenumber is from DFT's curvature along a direction that the optimiser's model gave, so its size is roughly a lower limit. A slab's gap and edges are those of the whole thin slab at its k-points, surface states and underside included, so they aren't the material's own. Those points omit Γ, so they can overstate even the slab's gap, and serve only to compare states. Where a molecule has no bound empty level, its LUMO is a state of its box. The dipole is the whole cell's, and is positive where its positive end is on top. Bader's charges are from VASP's smooth valence density, in basins that critic2 found, and in tests lay up to 0.23 e from those of our DFT code (about 6% of Si's, and 10% of H's). ", "in_order": [{"state": "the surface before the step", "is": "a minimum", "bonded_neighbours_Å": {"N4": "Al16 1.78, Al13 1.78, Al18 1.78", "Al119": "N5 1.86, N8 1.86, N10 1.86"}, "bader_charges_e": {"N4": -2.35, "Al119": 2.21}, "gap_eV": {"r²SCAN+rVV10": 1.69, "HSE06-D3(BJ)": 2.32}, "band_edges_from_the_vacuum_eV": {"r²SCAN+rVV10": {"highest_filled": -4.38, "lowest_empty": -2.69}, "HSE06-D3(BJ)": {"highest_filled": -4.7, "lowest_empty": -2.38}}, "dipole_e_Å": 0.97}, {"state": "the arriving gas", "is": "a molecule of AlCl₃", "lengths_Å": {"Al121–Cl122": 2.06}, "bonded_neighbours_Å": {"Al121": "Cl123 2.06, Cl122 2.06, Cl124 2.06", "Cl122": "Al121 2.06"}, "bader_charges_e": {"Al121": 2.36, "Cl122": -0.79}, "homo_lumo_gap_eV": {"r²SCAN+rVV10": 6.51, "HSE06-D3(BJ)": 7.16}}, {"state": "the path's start", "is": "a minimum", "energy_eV": -5.37, "lengths_Å": {"Al121–N4": 1.81, "Cl122–Al119": 2.43, "Al121–Cl122": 2.27}, "bonded_neighbours_Å": {"N4": "Al121 1.81, Al16 1.90, Al13 1.90, Al18 1.90", "Al119": "N5 1.89, N8 1.89, N10 1.91, Cl122 2.43", "Al121": "N4 1.81, Cl123 2.27, Cl124 2.27, Cl122 2.27", "Cl122": "Al121 2.27, Al119 2.43"}, "bader_charges_e": {"N4": -2.39, "Al119": 2.34, "Al121": 2.39, "Cl122": -0.84, "sum over the atoms from the gas": -0.13}, "gap_eV": {"r²SCAN+rVV10": 2.4, "HSE06-D3(BJ)": 3.06}, "dipole_e_Å": 0.74, "other_bonds_since_the_reactants": "Al118–Cl124 and Al120–Cl123 formed"}, {"state": "the saddle", "is": "a saddle", "energy_eV": -4.8, "lengths_Å": {"Al121–N4": 1.78, "Cl122–Al119": 2.17, "Al121–Cl122": 3.41}, "angles_deg": {"Cl122–Al121–N4": 96, "Al121–Cl122–Al119": 92}, "bonded_neighbours_Å": {"N4": "Al121 1.78, Al13 1.90, Al16 1.90, Al18 1.91", "Al119": "N8 1.94, N5 1.94, N10 1.95, Cl122 2.17", "Al121": "N4 1.78, Cl123 2.19, Cl124 2.20", "Cl122": "Al119 2.17"}, "bader_charges_e": {"N4": -2.4, "Al119": 2.38, "Al121": 2.36, "Cl122": -0.83, "sum over the atoms from the gas": -0.14}, "gap_eV": {"r²SCAN+rVV10": 2.28, "HSE06-D3(BJ)": 2.94}, "dipole_e_Å": 0.57, "other_bonds_since_the_reactants": "Al118–Cl124 and Al120–Cl123 formed"}, {"state": "the path's end", "is": "a minimum", "energy_eV": -6.1, "lengths_Å": {"Al121–N4": 1.89, "Cl122–Al119": 2.1, "Al121–Cl122": 5.64}, "bonded_neighbours_Å": {"N4": "Al16 1.86, Al13 1.86, Al121 1.89, Al18 1.91", "Al119": "N10 1.95, N5 1.97, N8 1.97, Cl122 2.10", "Al121": "N4 1.89, N2 2.03, N11 2.03, Cl123 2.43, Cl124 2.43", "Cl122": "Al119 2.10"}, "bader_charges_e": {"N4": -2.39, "Al119": 2.39, "Al121": 2.4, "Cl122": -0.83, "sum over the atoms from the gas": -0.07}, "gap_eV": {"r²SCAN+rVV10": 3.19, "HSE06-D3(BJ)": 3.88}, "dipole_e_Å": 0.11, "other_bonds_since_the_reactants": "N2–Al121, N11–Al121, Al118–Cl124 and Al120–Cl123 formed"}]}, "structures": {"about": "Positions in Å of the reacting groups and the atoms that hold them, with the vacuum along +z. The slab is periodic in its plane, so two bonded atoms may be printed a cell apart. The minima and saddles are r²SCAN+rVV10's.", "the path's start": "N2 7.20 0.11 16.39; N4 4.48 1.55 16.38; N5 1.87 3.19 16.39; N8 4.37 4.63 16.39; N10 1.88 6.06 16.48; N11 4.37 -1.53 16.39; Al13 3.61 0.04 15.62; Al16 6.22 1.55 15.62; Al18 3.61 3.06 15.62; Al118 7.99 1.55 17.33; Al119 2.73 4.59 17.33; Al120 2.73 -1.48 17.33; Al121 4.48 1.55 18.19; Cl122 3.48 3.29 19.24; Cl123 3.48 -0.19 19.24; Cl124 6.49 1.55 19.24", "the saddle": "N2 7.17 0.12 16.43; N4 4.50 1.52 16.34; N5 1.87 3.18 16.39; N8 4.37 4.63 16.39; N10 1.87 6.07 16.48; N11 4.37 -1.50 16.43; Al13 3.59 0.03 15.59; Al16 6.24 1.57 15.59; Al18 3.60 3.07 15.66; Al118 8.01 1.57 17.32; Al119 2.73 4.59 17.43; Al120 2.70 -1.49 17.32; Al121 4.76 1.07 18.04; Cl122 3.20 3.78 19.39; Cl123 3.48 -0.21 19.29; Cl124 6.51 1.54 19.29", "the path's end": "N2 7.03 0.10 16.45; N4 4.54 1.45 16.33; N5 1.87 3.19 16.44; N8 4.37 4.63 16.44; N10 1.87 6.07 16.38; N11 4.46 -1.39 16.45; Al13 3.53 0.10 15.55; Al16 6.22 1.65 15.55; Al18 3.63 3.03 15.76; Al118 7.96 1.60 17.39; Al119 2.68 4.67 17.46; Al120 2.70 -1.44 17.39; Al121 5.28 0.16 17.48; Cl122 2.65 4.70 19.56; Cl123 3.70 -0.52 19.20; Cl124 6.67 1.18 19.20"}, "run_times": ["relaxations with the learned potential PET-MAD and D3(BJ) (120 atoms): 27 s on 8 vCPUs (Intel Xeon).", "search for the step's paths with the learned potential PET-MAD and D3(BJ) (124 atoms): 2,730 s on 16 vCPUs (AMD EPYC).", "r²SCAN+rVV10 relaxation in VASP, with the learned potential PET-MAD choosing the steps, 2 runs (120 to 124 atoms): 770 to 881 s each on 32 vCPUs (Intel Xeon).", "r²SCAN+rVV10 single point in VASP, after a rough start in RPBE, 5 runs (120 to 124 atoms): 305 to 356 s each on 32 vCPUs (AMD EPYC, Intel Xeon).", "r²SCAN+rVV10 relaxation of a molecule in VASP, with the learned potential PET-MAD choosing the steps (4 atoms): 204 s on 8 vCPUs (AMD EPYC).", "r²SCAN+rVV10 single point of a molecule in VASP, after a rough start in RPBE (4 atoms): 111 s on 8 vCPUs (AMD EPYC).", "r²SCAN+rVV10 search for saddles and their ends in VASP, with the learned potential PET-MAD choosing the steps (124 atoms): 4,164 s on 32 vCPUs (AMD EPYC).", "rev-vdW-DF2 single point of a molecule in VASP, after a rough start in RPBE (4 atoms): 43 s on 8 vCPUs (AMD EPYC).", "RPBE single point of a molecule in VASP, after a rough start in RPBE (4 atoms): 27 s on 8 vCPUs (Intel Xeon).", "HSE06-D3(BJ) single point of a molecule in VASP, after a rough start in RPBE (4 atoms): 38 s on 8 vCPUs (AMD EPYC).", "rev-vdW-DF2 single point in VASP, after a rough start in RPBE, 4 runs (120 to 124 atoms): 294 to 341 s each on 16 vCPUs (AMD EPYC).", "RPBE single point in VASP, after a rough start in RPBE, 4 runs (120 to 124 atoms): 264 to 297 s each on 16 vCPUs (AMD EPYC, Intel Xeon).", "HSE06-D3(BJ) single point in VASP, after a rough start in RPBE, 4 runs (120 to 124 atoms): 2,954 to 3,543 s each on 32 vCPUs (AMD EPYC, Intel Xeon).", "r²SCAN+rVV10 force constants by finite differences in VASP, 4 runs (120 to 124 atoms): 6,826 to 8,743 s each on 32 vCPUs (AMD EPYC, Intel Xeon).", "r²SCAN+rVV10 force constants by finite differences in VASP (4 atoms): 644 s on 8 vCPUs (AMD EPYC)."]}